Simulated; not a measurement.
{"formula": "CsAgNpBr5", "space_group": "C2/c", "property": "Bader charges", "method": {"name": "r²SCAN+U (U = 1 eV on Np), with Bader's analysis of the density", "program": "our DFT code", "known_error": "In our tests on over 100 crystals, our DFT code's and VASP's mean charges of an element differed by 0.01 e in the median, and by about 0.3 e at most, in perchlorates, where our DFT code's match a calculation with all the electrons."}, "notes": ["A Bader charge is not an oxidation state: in a salt it's usually smaller, and in an alloy it also counts how the atoms share the space.", "Our own script averages the atoms' charges, and gives any maximum of the density on a bond between two like atoms of a non-metal or metalloid to those atoms.", "The values leave out spin–orbit coupling.", "The remaining notes are on the crystal's structure and ground state.", "The ground state's moments on neptunium are the spins alone, without the orbital moments that spin–orbit coupling brings. The real moments on neptunium, and their order, may be quite different, or they may vanish.", "With spin–orbit coupling a gap in r²SCAN+U is usually too narrow, so it needn't be nearer the real one than the gap without.", "r²SCAN+U can choose the wrong magnetic order, or give one to a crystal that really has none."], "values": {"mean_charges_e": {"Cs": 0.87, "Ag": 0.51, "Np": 2.0, "Br": -0.68}, "mean_basin_volumes_Å3": {"Cs": 41.2, "Ag": 25.5, "Np": 22.3, "Br": 42.7}}, "structure": {"cell": {"a": 9.515, "b": 13.143, "c": 10.857, "beta": 109.79}, "sites": [["Cs", "4e", 0, 0.3548, 0.25], ["Ag", "4e", 0, 0.6879, 0.25], ["Np", "4a", 0, 0, 0], ["Br", "4e", 0, 0.0798, 0.25], ["Br", "8f", 0.1087, 0.2017, 0.5938], ["Br", "8f", 0.1957, 0.4276, 0.9424]], "relaxed_in": "r²SCAN+U (U = 1 eV on Np)", "starting_structure": "a calculated one from the Alexandria database"}, "ground_state": {"method": "r²SCAN+U", "program": "our DFT code", "energy_above_hull_meV_per_atom": 39, "magnetic_order": "antiferromagnetic"}, "notes_on_the_results": {"notes": ["The basins leave out 5% of the cell, where the density is under 0.001 electrons per bohr³."]}, "run_times": {"this_property": ["Our DFT code, r²SCAN+U single point with Bader charges (16 atoms, 63 k-points, spin-polarised): 61 s on 16 vCPUs (Intel Xeon)."]}}